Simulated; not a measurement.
{"formula": "RbBiF6", "space_group": "P4_2/mcm", "property": "band gap", "method": {"name": "HSE06, without phonons or spin–orbit coupling, but for the values that name the coupling", "program": "dft"}, "notes": ["The change that spin–orbit coupling makes to the gap is from HSE06 made self-consistent with it."], "caution": "The crystal's structure or ground state is in some doubt; see the notes after the results.", "values": {"band_gap_eV": 5.47, "gap_type": "direct", "valence_top_at": "Γ", "conduction_bottom_at": "Γ", "least_direct_gap_eV": 5.47, "band_gap_with_spin_orbit_eV": 5.51, "least_direct_gap_with_spin_orbit_eV": 5.51}, "structure": {"cell": {"a": 5.58, "c": 9.913}, "sites": [["Rb", "2b", 0, 0, 0.25], ["Bi", "2c", 0.5, 0.5, 0], ["F", "4i", 0.2448, 0.2448, 0], ["F", "8o", 0.3188, 0.3188, 0.3591]], "relaxed_in": "r²SCAN", "starting_structure": "a guess, made by putting other elements into another crystal's structure, and relaxing or resizing it with learned potentials"}, "ground_state": {"method": "r²SCAN", "program": "dft", "energy_above_hull_meV_per_atom": 15, "band_gap_eV": 4.0, "band_gap_with_spin_orbit_eV": 4.03, "magnetic_order": "none"}, "notes_on_the_results": {"notes": ["The remaining notes are on the crystal's structure and ground state.", "The crystal lies 15 meV per atom above another structure of this formula, one from the Materials Project in space group R-3."], "on_the_method": {"known_error": "In our tests on ten ionic halides to which it gave 4 to 6 eV, HSE06 was 1.1 to 2.6 eV narrower than the measured band gap."}}, "run_times": {"this_property": ["HSE06 single point with band energies (16 atoms, 18 k-points, bands at 4 k-points): 6 s on 16 vCPUs (AMD EPYC).", "HSE06 single point (16 atoms, 18 k-points): 9 s on 16 vCPUs (Intel Xeon).", "HSE06+SOC single point (16 atoms, 18 k-points): 26 s on 16 vCPUs (AMD EPYC).", "Together these used 11 vCPU-minutes."]}}